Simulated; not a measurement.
{"formula": "Cs3Cr2I9", "space_group": "P6_3/mmc", "property": "electronic permittivity and Born charges", "method": {"name": "HSE06 perturbation theory, with the ions held, on the structure from r²SCAN+U+rVV10 (U = 1 eV on Cr), in its magnetic order and averaged over that order's domains", "program": "dft", "known_error": "In our tests of HSE06 on 15 magnetic insulators, beside four in which it gave no value or didn't finish, the electronic permittivity was typically 6% from the measured one, and no crystal's mean error was much over 10%, except in two compounds of Eu, whose values were 20 and 51% too high."}, "notes": ["The indices and the reflectance, at normal incidence, hold well below the gap and above the vibrations, and the polarisability is by Clausius and Mossotti's relation. A single permittivity is a mean over directions, and the single index and the reflectance follow from the mean electronic permittivity. The principal indices are listed lowest first, and the birefringence is their spread.", "Tensors have x along a and y in the plane of a and b, and a Born tensor is that of the atom at its site's listed position, with a row for each direction of the field. An element's sites are numbered in the structure's order.", "The structure's stability wasn't tested in HSE06.", "The values leave out spin–orbit coupling.", "The remaining notes are on the crystal's structure and ground state.", "In our tests on five chlorides and bromides, the gap in r²SCAN with a U was up to 1.5 eV too narrow.", "With spin–orbit coupling a gap in r²SCAN+U+rVV10 is usually too narrow, so it needn't be nearer the real one than the gap without.", "r²SCAN+U+rVV10 can choose the wrong magnetic order, or give one to a crystal that really has none."], "caution": "Some of these results are doubtful; see the notes after them.", "values": {"electronic_permittivity": 4.2, "refractive_index": 2.05, "principal_refractive_indices": [2.034, 2.034, 2.08], "birefringence": 0.046, "reflectance_below_the_gap": 0.118, "electronic_polarisability_Å3_per_formula_unit": 69.3, "electronic_permittivity_tensor": [[4.14, 0, 0], [0, 4.14, 0], [0, 0, 4.33]], "born_charges_e": [{"site": "Cs1", "mean": 1.32, "tensor": [[1.45, 0, 0], [0, 1.45, 0], [0, 0, 1.06]]}, {"site": "Cs2", "mean": 1.44, "tensor": [[1.39, 0, 0], [0, 1.39, 0], [0, 0, 1.55]]}, {"site": "Cr", "mean": 1.87, "tensor": [[1.61, 0, 0], [0, 1.61, 0], [0, 0, 2.39]]}, {"site": "I1", "mean": -1.01, "tensor": [[-0.28, 0, 0], [0, -1.51, 0], [0, 0, -1.23]]}, {"site": "I2", "mean": -0.82, "tensor": [[-0.48, 0, 0], [0, -1.1, -0.39], [0, -0.43, -0.88]]}]}, "structure": {"cell": {"a": 8.03, "c": 20.145}, "sites": [["Cs", "2b", 0, 0, 0.25], ["Cs", "4f", "1/3", "2/3", 0.0734], ["Cr", "4f", "1/3", "2/3", 0.6615], ["I", "6h", 0.5089, 0.0178, 0.25], ["I", "12k", 0.1713, 0.3426, 0.5882]], "relaxed_in": "r²SCAN+U+rVV10 (U = 1 eV on Cr)", "starting_structure": "a measured one from the Crystallography Open Database"}, "ground_state": {"method": "r²SCAN+U+rVV10", "program": "dft", "energy_above_hull_meV_per_atom": 0, "magnetic_order": "antiferromagnetic"}, "notes_on_the_results": {"notes": ["Where the gap without exact exchange is narrow or closed, as it is here, HSE06's electronic permittivity can be far off.", "The remaining notes are on the crystal's structure and ground state.", "The ground state's band edges weren't searched for again with spin–orbit coupling, so its gap with that may be too wide."]}, "run_times": {"this_property": ["HSE06 single point (56 atoms, 4 k-points, spin-polarised): 13 min on 16 vCPUs (Intel Xeon).", "HSE06 DFPT permittivity and Born charges with their ground state (56 atoms, 4 k-points, further k-points of its own for the field's response, spin-polarised): 2.9 h on 32 vCPUs (Intel Xeon).", "Together these used 95 vCPU-hours."]}}